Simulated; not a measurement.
{"formula": "In8As7P", "space_group": "F-43m", "property": "point defect", "of": {"defect": "As on P's site"}, "method": {"name": "r²SCAN+rVV10 supercell at one k-point, searched from several starting structures in PBEsol, corrected for its size, and set against HSE06's band edges", "program": "VASP 6.6.1, with our DFT code for the band edges and the permittivity, and pydefect 0.10.1 for the correction", "known_error": "This sort of defect wasn't checked systematically, but donors' levels deeper than 0.1 eV were 0.4 eV from measured ones on average, and anion vacancies' 0.6 eV; formation energies were 0.5 eV off for Schottky and Frenkel pairs, nearly all in halides, and a like calculation of neutral oxygen vacancies was 0.8 eV off."}, "notes": ["Charges from +2 to −2 were calculated, in a supercell of 64 atoms whose images lie 12.1 Å apart. There, at one mean-value k-point, away from Γ, VASP relaxed eleven defect structures with PBEsol, and then, with r²SCAN+rVV10, the best at each charge that the defect held. A relaxation stops, often at its first step in the second functional, once it is predicted to gain under 4 meV more in the first or 8 meV in the second, and that gain is counted. One that runs out of steps may have up to 50 meV left. The size correction (after Kumagai and Oba) uses a static permittivity of 14.5, from our DFT code's perturbation theory with r²SCAN. That functional gives this crystal a direct gap of only 0.26 eV, so the permittivity is a rough one, from a coarse k-mesh that avoids the points of high symmetry.", "An electron that might trap itself beside it wasn't sought. Only the nearest neighbours are listed, so longer bonds may be left out."], "caution": "The crystal's structure or ground state is in some doubt; see the notes after the results.", "values": {"host_band_gap_eV": 0.53, "stable_charges": [0], "transition_levels": [], "formation_energy_with_fermi_level_at_valence_band_top_eV": {"0": -0.05}, "formation_energy_with_fermi_level_in_mid_gap_eV": -0.05, "growth_for_these_energies": {"favours_the_defect": "most", "chemical_potentials_from_elements_at_0_K_eV": {"As": -0.01, "P": 0.0}, "in_equilibrium_with": ["solid InAs from the Materials Project"]}}, "structure": {"cell": {"a": 12.114}, "sites": [["In", "16e", 0.1251, 0.1251, 0.1251], ["In", "16e", 0.6228, 0.6228, 0.6228], ["As", "4a", 0, 0, 0], ["As", "24g", 0.5004, 0.25, 0.25], ["P", "4b", 0.5, 0.5, 0.5]], "relaxed_in": "r²SCAN+rVV10", "starting_structure": "an ordered model of a disordered alloy, made by putting other elements into a structure from the Materials Project or the Crystallography Open Database and relaxing it with the learned potential PET-OMat"}, "ground_state": {"method": "r²SCAN+rVV10", "program": "our DFT code", "energy_above_hull_meV_per_atom": 2, "magnetic_order": "none"}, "notes_on_the_results": {"notes": ["Aligned by the mean electrostatic potential, HSE06's valence-band top lies 0.15 eV below r²SCAN+rVV10's, and its conduction-band bottom 0.15 eV above r²SCAN+rVV10's, whose gap is 0.23 eV with the supercell's settings. Unless it is said below, a deep level stays put while those edges move, so its depth changes by that edge's shift.", "The defect is neutral at every Fermi level, with no level in the gap.", "At a charge of 0, it has 4 In at 2.64 Å, where P had 4 In at 2.58 Å.", "These energies put the crystal 2 meV per atom above its competing phases of other formulas, which is within the functional's error, so it is taken as level with them, which narrows the chemical potentials' range or fixes them.", "When neutral it costs about nothing, so it mixes freely with the host.", "The remaining notes are on the crystal's structure and ground state.", "In r²SCAN+rVV10, a gap as narrow as this crystal's is often half the real one, or less."]}, "run_times": {"this_property": ["Our DFT code, r²SCAN single point, 2 runs (16 atoms): 9 s (3×3×3 k-mesh) and 18 s (5×5×5 k-mesh) on 4 vCPUs (AMD EPYC).", "Our DFT code, r²SCAN single point with band energies (16 atoms, 4×4×4 k-mesh, bands at 32 k-points): 14 s on 16 vCPUs (AMD EPYC).", "Our DFT code, r²SCAN single point with band energies, 3 runs (16 atoms, 4×4×4 k-mesh): from 13 s (bands at 2 k-points) to 17 s (bands at 4 k-points) on 4 vCPUs (AMD EPYC), summing to 45 s.", "Our DFT code, HSE06 single point (16 atoms, 4×4×4 k-mesh): 1.7 min on 16 vCPUs (AMD EPYC).", "Our DFT code, HSE06 single point with band energies (16 atoms, 4×4×4 k-mesh, bands at 2 k-points): 2.8 min on 16 vCPUs (AMD EPYC).", "Our DFT code, r²SCAN DFPT permittivity and Born charges with their ground state (16 atoms, 3×3×3 k-mesh): 91 s on 16 vCPUs (AMD EPYC).", "Our DFT code, r²SCAN DFPT Γ-point phonons with their ground state (16 atoms, 3×3×3 k-mesh): 12 min on 16 vCPUs (AMD EPYC).", "pydefect, finite-size charge corrections, 10 runs: 2 s each on 4 vCPUs (Intel Xeon), summing to 20 s.", "Its runs, timed or not, include those on the perfect crystal, and any on an element, but not those behind its hull of competing phases."]}}